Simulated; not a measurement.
{"material": "Sn(100) on CaWO₄(112) (scheelite structure)", "family": "metal films on oxides and halides", "design": {"metal": "Sn(100)", "substrate": "CaWO4(112)"}, "interface": "Sn(100) on CaWO₄(112) (scheelite structure)", "metal_structure": "β-tin", "model": "A clean film on a clean face, at 0 K. It is strained to a common cell with at least six of its atoms to a layer, and never to a smaller one or a multiple of that, even where the two lattices match, so it usually meets the face at many different sites. The work of adhesion is the work to part them, or twice the metal's surface energy if that is less. The contact angle follows from it by the Young–Dupré equation.", "method": "r²SCAN+rVV10 with PAW at 450 eV, in the DFT code. The learned potential PET-MAD searched for the face's reconstruction and the film's placing, and DFT relaxed the lowest that it found, with the ceramic's lower half held and the film's outer layers rigid. There is no dipole correction. Each material's crystal and surface energy, and an insulator's band edges, were calculated once beforehand, and aren't among this design's timed runs.", "check_against_measurements": {"summary": "The work of adhesion was compared with published wetting, mostly read at second hand (Harding 1970, Ogino 1973, Li 1992, Gladkikh 2015, and others). Nearly all is of liquid drops, whose works were divided by 0.78, the median ratio of the liquids' measured tensions to the calculated surface energies. On 46 pairs, changes were 0.73 J/m² off, against 0.84 for predicting none, but changes of substrate alone were no better than predicting none, and Fe, Co and Ni on silica came out about 1 J/m² too low. So the least change is supported only for a change of metal. A single contact angle, fitted to all pairs, does better, at 0.60. Pairs that reacted in the laboratory were left out, though some are allowed here, such as Ti on MgO. The angle was not scored, and the height and the barrier are unchecked. Three pairs that were found later, on Y₂O₃ and BaTiO₃, were missed by 0.4 to 0.6 J/m², and leave those figures nearly as they are. Only 16 of the listed crystals were compared, so the rest are unchecked, as are films of Sb, Bi and compounds.", "properties": {"work of adhesion": {"bar": "missed, with an error in a change of 0.73 J/m² where at most 0.45 was allowed, and 73% of signs right where 80% were needed", "least_change_taken_as_resolved": "0.8 J/m²"}}, "failed": {"a work of adhesion's change between two substrates": "an error in a change of 0.68 J/m², against a bar of 0.45 and 0.60 for predicting no change"}}, "warnings": ["There is no Hubbard U, and no spin unless the metal is a magnet, so electrons that pass to the oxide's cations are poorly described."], "work_of_adhesion_J_per_m2": 0.4, "work_to_part_J_per_m2": 0.4, "work_to_part_before_sides_relax_J_per_m2": 0.48, "work_to_part_by_PET_MAD_J_per_m2": 0.14, "given_back_as_sides_relax_J_per_m2": {"film": 0.04, "ceramic": 0.04}, "contact_angle_degrees": 109, "metal_surface_energy_J_per_m2": 0.59, "ceramic_surface_energy_mean_of_both_faces_J_per_m2": 0.85, "first_layer_above_highest_ceramic_atom_angstrom": 2.11, "first_layer_to_nearest_ceramic_atom": {"Sn–O": {"least_angstrom": 2.29, "mean_angstrom": 3.31, "film_atoms": 16, "film_atoms_near_the_least": 3, "near_means_within_angstrom": 0.35}, "Sn–Ca": {"least_angstrom": 3.56, "mean_angstrom": 4.42, "film_atoms": 16, "film_atoms_near_the_least": 4, "near_means_within_angstrom": 0.35}, "Sn–W": {"least_angstrom": 3.88, "mean_angstrom": 4.42, "film_atoms": 16, "film_atoms_near_the_least": 7, "near_means_within_angstrom": 0.35}}, "in_the_top_angstrom_of_a_cell_of_the_bare_face": "2 O", "area_angstrom2": 149.0, "film_principal_strains": [0.0355, -0.0285], "angle_as_laid_between_film_shortest_in_plane_bond_and_face_shortest_repeat_degrees": 13.2, "k_mesh": [4, 1, 1], "electron_barrier_with_HSE06_edges_eV": 1.37, "ceramic_HSE06_gap_on_its_mesh_eV": 5.69, "barrier_range_over_the_middle_atoms_eV": 0.48, "barrier_definition": "The bulk's HSE06 conduction edge, lined up on the electrostatic potential at the slab's middle atoms, less the slab's r²SCAN+rVV10 Fermi level. The range is the span of those atoms' line-ups. That span is between single sites of a thin, relaxed slab, and isn't the mean's error. In 173 test designs the innermost atoms alone moved the mean by at most about 0.25 eV.", "bulk_HSE06_and_r2SCAN_edges_seconds_on_16_CPUs": 57, "crystals": ["CaWO₄ is indexed in I41/a, with a = 5.217 Å, c = 11.261 Å, as DFT relaxed it. It started from the Crystallography Open Database's entry 9009627, which PET-MAD relaxed first."], "structure_relaxed_by_PET_MAD": {"cell_angstrom": [[0.0, 6.731, 0.0], [-22.132, 0.0, 0.0], [0.0, 0.0, 31.716]], "elements": ["O", "O", "O", "O", "O", "O", "O", "O", "O", "O", "O", "O", "Ca", "Ca", "Ca", "W", "W", "W", "Ca", "Ca", "Ca", "W", "W", "W", "O", "O", "O", "O", "O", "O", "O", "O", "O", "O", "O", "O", "O", "O", "O", "O", "O", "O", "O", "O", "O", "O", "O", "O", "Ca", "Ca", "Ca", "Ca", "Ca", "Ca", "W", "W", "W", "W", "W", "W", "O", "O", "O", "O", "O", "O", "O", "O", "O", "O", "O", "O", "O", "O", "O", "O", "O", "O", "O", "O", "O", "O", "O", "O", "Ca", "Ca", "Ca", "Ca", "Ca", "Ca", "W", "W", "W", "W", "W", "W", "O", "O", "O", "O", "O", "O", "O", "O", "O", "O", "O", "O", "Sn", "Sn", "Sn", "Sn", "Sn", "Sn", "Sn", "Sn", "Sn", "Sn", "Sn", "Sn", "Sn", "Sn", "Sn", "Sn", "Sn", "Sn", "Sn", "Sn", "Sn", "Sn", "Sn", "Sn", "Sn", "Sn", "Sn", "Sn", "Sn", "Sn", "Sn", "Sn", "Sn", "Sn", "Sn", "Sn", "Sn", "Sn", "Sn", "Sn", "Sn", "Sn", "Sn", "Sn", "Sn", "Sn", "Sn", "Sn", "Sn", "Sn", "Sn", "Sn", "Sn", "Sn", "Sn", "Sn", "Sn", "Sn", "Sn", "Sn", "Sn", "Sn", "Sn", "Sn"], "positions_angstrom": [[-1.74, 5.876, 5.5], [-9.117, 5.876, 5.5], [-16.494, 5.876, 5.5], [-1.425, 2.145, 6.403], [-8.802, 2.145, 6.403], [-16.18, 2.145, 6.403], [-7.004, 4.365, 6.609], [-14.381, 4.365, 6.609], [-21.758, 4.365, 6.609], [-5.85, 1.758, 6.784], [-13.227, 1.758, 6.784], [-20.604, 1.758, 6.784], [-3.603, 2.586, 7.294], [-10.98, 2.586, 7.294], [-18.357, 2.586, 7.294], [-22.083, 2.727, 7.193], [-7.329, 2.727, 7.193], [-14.706, 2.727, 7.193], [-5.668, 6.169, 7.32], [-13.045, 6.169, 7.32], [-20.422, 6.169, 7.32], [-1.892, 6.065, 7.193], [-9.269, 6.065, 7.193], [-16.646, 6.065, 7.193], [-3.421, 0.295, 7.413], [-10.798, 0.295, 7.413], [-18.176, 0.295, 7.413], [-2.31, 4.451, 7.883], [-9.688, 4.451, 7.883], [-17.065, 4.451, 7.883], [-0.388, 0.026, 7.971], [-7.765, 0.026, 7.971], [-15.142, 0.026, 7.971], [-5.164, 4.043, 8.538], [-12.541, 4.043, 8.538], [-19.918, 4.043, 8.538], [-0.259, 2.728, 8.974], [-7.637, 2.728, 8.974], [-15.014, 2.728, 8.974], [-5.17, 0.037, 9.501], [-12.547, 0.037, 9.501], [-19.925, 0.037, 9.501], [-3.374, 2.286, 9.596], [-10.751, 2.286, 9.596], [-18.128, 2.286, 9.596], [-2.223, 6.41, 10.017], [-9.6, 6.41, 10.017], [-16.978, 6.41, 10.017], [-1.844, 4.033, 10.288], [-9.222, 4.033, 10.288], [-16.599, 4.033, 10.288], [0.0, 0.667, 10.288], [-7.377, 0.667, 10.288], [-14.755, 0.667, 10.288], [-5.533, 4.033, 10.288], [-12.91, 4.033, 10.288], [-20.288, 4.033, 10.288], [-3.689, 0.667, 10.288], [-11.066, 0.667, 10.288], [-18.443, 0.667, 10.288], [-6.971, 5.039, 10.627], [-14.35, 5.035, 10.627], [-21.717, 5.046, 10.625], [-5.863, 2.441, 11.041], [-13.241, 2.445, 11.045], [-20.632, 2.448, 11.049], [-4.068, 4.643, 11.119], [-11.449, 4.639, 11.131], [-18.827, 4.634, 11.132], [-1.533, 2.002, 11.633], [-8.906, 1.991, 11.645], [-16.298, 2.014, 11.652], [-4.053, 0.656, 12.044], [-11.421, 0.657, 12.046], [-18.821, 0.656, 12.04], [-1.432, 4.731, 12.604], [-8.801, 4.719, 12.635], [-16.177, 4.736, 12.661], [-6.878, 0.241, 12.795], [-14.266, 0.273, 12.745], [-21.661, 0.251, 12.849], [-5.804, 4.423, 13.284], [-13.193, 4.463, 13.344], [-20.585, 4.457, 13.364], [-5.564, 2.118, 13.348], [-12.954, 2.146, 13.36], [-20.337, 2.15, 13.342], [-3.57, 5.318, 13.298], [-10.943, 5.299, 13.31], [-18.327, 5.312, 13.299], [-1.873, 2.006, 13.4], [-9.242, 1.986, 13.412], [-16.638, 2.016, 13.42], [-22.126, 5.379, 13.48], [-7.322, 5.369, 13.439], [-14.708, 5.429, 13.452], [-3.352, 2.984, 13.767], [-10.713, 2.972, 13.773], [-18.122, 2.99, 13.776], [-2.195, 0.369, 13.984], [-9.554, 0.343, 14.002], [-16.979, 0.38, 13.998], [-0.412, 2.616, 14.204], [-7.773, 2.59, 14.206], [-15.17, 2.59, 14.238], [-7.528, 5.498, 15.18], [-14.939, 5.689, 15.17], [-0.351, 5.484, 15.195], [-23.572, 8.365, 17.444], [-20.788, 9.924, 17.367], [-26.332, 6.502, 17.116], [-29.227, 11.793, 17.336], [-34.71, 8.265, 17.126], [-31.799, 9.96, 17.465], [-37.357, 6.44, 17.33], [-40.156, 11.617, 17.277], [-25.961, 10.21, 17.383], [-23.071, 12.063, 17.371], [-28.687, 8.642, 17.334], [-31.597, 6.967, 17.564], [-37.006, 10.188, 17.595], [-34.193, 11.873, 17.257], [-39.705, 8.527, 17.448], [-42.443, 6.922, 17.501], [-23.712, 11.584, 20.439], [-20.959, 6.507, 20.372], [-26.468, 9.9, 20.299], [-29.203, 8.241, 20.284], [-34.702, 11.559, 20.22], [-32.039, 6.566, 20.428], [-37.577, 9.825, 20.439], [-40.306, 8.177, 20.343], [-23.191, 8.584, 20.352], [-42.556, 10.23, 20.309], [-25.996, 6.857, 20.115], [-28.72, 11.953, 20.438], [-34.364, 8.527, 20.145], [-31.466, 10.3, 20.368], [-37.021, 6.81, 20.429], [-39.817, 11.903, 20.251], [-23.766, 8.186, 23.282], [-21.0, 9.869, 23.282], [-26.533, 6.503, 23.282], [-29.3, 11.552, 23.282], [-34.832, 8.186, 23.282], [-32.066, 9.869, 23.282], [-37.599, 6.503, 23.282], [-40.365, 11.552, 23.282], [-25.841, 10.29, 23.282], [-23.075, 11.973, 23.282], [-28.608, 8.607, 23.282], [-31.374, 6.924, 23.282], [-36.907, 10.29, 23.282], [-34.141, 11.973, 23.282], [-39.674, 8.607, 23.282], [-42.44, 6.924, 23.282], [-23.766, 11.552, 26.216], [-21.0, 6.503, 26.216], [-26.533, 9.869, 26.216], [-29.3, 8.186, 26.216], [-34.832, 11.552, 26.216], [-32.066, 6.503, 26.216], [-37.599, 9.869, 26.216], [-40.366, 8.186, 26.216], [-23.075, 8.607, 26.216], [-42.44, 10.29, 26.216], [-25.842, 6.924, 26.216], [-28.608, 11.973, 26.216], [-34.141, 8.607, 26.216], [-31.374, 10.29, 26.216], [-36.907, 6.924, 26.216], [-39.674, 11.973, 26.216]]}, "structure_relaxed_by_DFT": {"cell_angstrom": [[0.0, 6.731, 0.0], [-22.132, 0.0, 0.0], [0.0, 0.0, 31.716]], "elements": ["O", "O", "O", "O", "O", "O", "O", "O", "O", "O", "O", "O", "Ca", "Ca", "Ca", "W", "W", "W", "Ca", "Ca", "Ca", "W", "W", "W", "O", "O", "O", "O", "O", "O", "O", "O", "O", "O", "O", "O", "O", "O", "O", "O", "O", "O", "O", "O", "O", "O", "O", "O", "Ca", "Ca", "Ca", "Ca", "Ca", "Ca", "W", "W", "W", "W", "W", "W", "O", "O", "O", "O", "O", "O", "O", "O", "O", "O", "O", "O", "O", "O", "O", "O", "O", "O", "O", "O", "O", "O", "O", "O", "Ca", "Ca", "Ca", "Ca", "Ca", "Ca", "W", "W", "W", "W", "W", "W", "O", "O", "O", "O", "O", "O", "O", "O", "O", "O", "O", "O", "Sn", "Sn", "Sn", "Sn", "Sn", "Sn", "Sn", "Sn", "Sn", "Sn", "Sn", "Sn", "Sn", "Sn", "Sn", "Sn", "Sn", "Sn", "Sn", "Sn", "Sn", "Sn", "Sn", "Sn", "Sn", "Sn", "Sn", "Sn", "Sn", "Sn", "Sn", "Sn", "Sn", "Sn", "Sn", "Sn", "Sn", "Sn", "Sn", "Sn", "Sn", "Sn", "Sn", "Sn", "Sn", "Sn", "Sn", "Sn", "Sn", "Sn", "Sn", "Sn", "Sn", "Sn", "Sn", "Sn", "Sn", "Sn", "Sn", "Sn", "Sn", "Sn", "Sn", "Sn"], "positions_angstrom": [[-1.74, 5.876, 5.5], [-9.117, 5.876, 5.5], [-16.494, 5.876, 5.5], [-1.425, 2.145, 6.403], [-8.802, 2.145, 6.403], [-16.18, 2.145, 6.403], [-7.004, 4.365, 6.609], [-14.381, 4.365, 6.609], [-21.758, 4.365, 6.609], [-5.85, 1.758, 6.784], [-13.227, 1.758, 6.784], [-20.604, 1.758, 6.784], [-3.603, 2.586, 7.294], [-10.98, 2.586, 7.294], [-18.357, 2.586, 7.294], [-22.083, 2.727, 7.193], [-7.329, 2.727, 7.193], [-14.706, 2.727, 7.193], [-5.668, 6.169, 7.32], [-13.045, 6.169, 7.32], [-20.422, 6.169, 7.32], [-1.892, 6.065, 7.193], [-9.269, 6.065, 7.193], [-16.646, 6.065, 7.193], [-3.421, 0.295, 7.413], [-10.798, 0.295, 7.413], [-18.176, 0.295, 7.413], [-2.31, 4.451, 7.883], [-9.688, 4.451, 7.883], [-17.065, 4.451, 7.883], [-0.388, 0.026, 7.971], [-7.765, 0.026, 7.971], [-15.142, 0.026, 7.971], [-5.164, 4.043, 8.538], [-12.541, 4.043, 8.538], [-19.918, 4.043, 8.538], [-0.259, 2.728, 8.974], [-7.637, 2.728, 8.974], [-15.014, 2.728, 8.974], [-5.17, 0.037, 9.501], [-12.547, 0.037, 9.501], [-19.925, 0.037, 9.501], [-3.374, 2.286, 9.596], [-10.751, 2.286, 9.596], [-18.128, 2.286, 9.596], [-2.223, 6.41, 10.017], [-9.6, 6.41, 10.017], [-16.978, 6.41, 10.017], [-1.844, 4.033, 10.288], [-9.222, 4.033, 10.288], [-16.599, 4.033, 10.288], [0.0, 0.667, 10.288], [-7.377, 0.667, 10.288], [-14.755, 0.667, 10.288], [-5.533, 4.033, 10.288], [-12.91, 4.033, 10.288], [-20.288, 4.033, 10.288], [-3.689, 0.667, 10.288], [-11.066, 0.667, 10.288], [-18.443, 0.667, 10.288], [-6.988, 5.03, 10.597], [-14.366, 5.031, 10.597], [-21.742, 5.032, 10.592], [-5.836, 2.42, 10.999], [-13.215, 2.421, 10.996], [-20.597, 2.423, 11.001], [-4.062, 4.671, 11.084], [-11.438, 4.667, 11.084], [-18.819, 4.667, 11.087], [-1.558, 2.0, 11.56], [-8.935, 1.97, 11.58], [-16.323, 1.979, 11.574], [-4.037, 0.663, 12.042], [-11.416, 0.66, 12.041], [-18.799, 0.661, 12.04], [-1.464, 4.688, 12.564], [-8.84, 4.687, 12.566], [-16.233, 4.701, 12.549], [-6.902, 0.228, 12.693], [-14.299, 0.255, 12.669], [-21.642, 0.256, 12.68], [-5.815, 4.376, 13.15], [-13.203, 4.404, 13.151], [-20.589, 4.423, 13.165], [-5.569, 2.068, 13.361], [-12.967, 2.099, 13.369], [-20.341, 2.122, 13.335], [-3.578, 5.291, 13.32], [-10.961, 5.278, 13.321], [-18.327, 5.284, 13.319], [-1.865, 1.988, 13.337], [-9.254, 1.968, 13.356], [-16.649, 1.985, 13.349], [-22.107, 5.382, 13.33], [-7.33, 5.338, 13.326], [-14.724, 5.365, 13.305], [-3.349, 2.936, 13.76], [-10.723, 2.946, 13.736], [-18.132, 2.951, 13.72], [-2.098, 0.32, 13.871], [-9.545, 0.326, 13.955], [-16.944, 0.349, 13.951], [-0.402, 2.604, 14.126], [-7.788, 2.579, 14.148], [-15.193, 2.61, 14.146], [-7.528, 5.482, 15.05], [-14.94, 5.542, 15.018], [-0.167, 5.541, 15.054], [-23.749, 8.286, 17.187], [-20.947, 9.794, 17.124], [-26.575, 6.762, 16.531], [-29.278, 12.316, 17.306], [-34.897, 7.625, 16.716], [-31.392, 10.09, 17.33], [-37.603, 6.097, 17.226], [-40.354, 11.351, 16.866], [-25.494, 10.734, 17.34], [-22.657, 12.229, 17.324], [-28.305, 9.201, 17.34], [-31.83, 7.173, 17.225], [-36.611, 10.043, 17.424], [-34.012, 11.511, 16.923], [-39.283, 8.557, 17.334], [-42.075, 7.018, 17.443], [-23.989, 11.465, 20.092], [-21.196, 6.312, 20.136], [-26.725, 9.845, 20.035], [-29.461, 8.325, 20.019], [-34.523, 11.289, 19.855], [-32.072, 6.804, 20.095], [-37.738, 9.52, 20.142], [-40.46, 7.944, 20.052], [-23.118, 8.601, 20.053], [-42.512, 10.132, 19.985], [-25.857, 7.021, 19.461], [-28.48, 12.198, 20.257], [-34.582, 8.319, 19.689], [-31.31, 10.669, 20.187], [-36.936, 6.523, 20.158], [-39.785, 11.729, 19.816], [-23.842, 8.131, 22.966], [-21.076, 9.814, 22.966], [-26.609, 6.448, 22.966], [-29.375, 11.496, 22.966], [-34.908, 8.131, 22.966], [-32.142, 9.814, 22.966], [-37.675, 6.448, 22.966], [-40.441, 11.496, 22.966], [-25.917, 10.234, 22.966], [-23.151, 11.917, 22.966], [-28.684, 8.552, 22.966], [-31.45, 6.869, 22.966], [-36.983, 10.234, 22.966], [-34.217, 11.917, 22.966], [-39.75, 8.552, 22.966], [-42.516, 6.869, 22.966], [-23.842, 11.496, 25.9], [-21.076, 6.448, 25.9], [-26.609, 9.814, 25.9], [-29.375, 8.131, 25.9], [-34.908, 11.496, 25.9], [-32.142, 6.448, 25.9], [-37.675, 9.814, 25.9], [-40.441, 8.131, 25.9], [-23.151, 8.552, 25.9], [-42.516, 10.234, 25.9], [-25.917, 6.869, 25.9], [-28.684, 11.917, 25.9], [-34.217, 8.552, 25.9], [-31.45, 10.234, 25.9], [-36.983, 6.869, 25.9], [-39.75, 11.917, 25.9]]}, "run_times": ["search of a film's placings with PET-MAD (172 atoms): 380 s on 16 vCPUs (AMD EPYC).", "r²SCAN+rVV10 relaxation of a slab, 5 runs (64 to 172 atoms): 48 to 1,584 s each on 16 vCPUs (AMD EPYC).", "r²SCAN+rVV10 levels of a slab (172 atoms): 116 s on 16 vCPUs (AMD EPYC)."]}